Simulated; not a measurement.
{"formula": "CuInTeS", "space_group": "Cc", "property": "Seebeck coefficient against doping and temperature", "of": {"carriers": "electrons"}, "method": {"name": "Boltzmann equation at a constant relaxation time, on HSE06's bands with spin–orbit coupling, as our own script fitted them to its levels and r²SCAN's", "program": "The DFT code and BoltzTraP2 26.3.1", "known_error": "In our tests on 16 doped crystals with gaps under 1 eV in r²SCAN, it missed 66 measured coefficients by 20 μV/K in the median, and nine in ten by under 70."}, "notes": ["BoltzTraP2 interpolated the bands from 432 k-points that symmetry leaves distinct, and misses further points near the edges by about 1 meV.", "Each mass is that of one parabolic band with as many electrons and the same conductivity or Seebeck coefficient.", "The values without an axis are for grains of all orientations side by side. In so low a symmetry the axes are the conductivity's principal ones, which are found anew at each doping and temperature.", "While one sign of carrier conducts, the coefficient depends on how the relaxation time changes with energy, and not on its length. The second set of values has scattering in proportion to the density of states, which in doped crystals missed measurements by more, nearly always falling short, and sometimes had the wrong sign.", "Doping only moves the Fermi level in the static crystal's bands, which is crude at 10²¹ per cm³. Phonon drag and polarons are left out, and whether the crystal can be so doped or so heated isn't calculated.", "The remaining notes are on the crystal's structure and ground state.", "r²SCAN+rVV10 puts Cu's and Ag's filled d levels too high, so such a compound's gap is typically 0.6 to 1.1 eV too narrow, and can close."], "caution": "Some of these results are doubtful; see the notes after them.", "values": {"net_doping_per_cm3": [1e+18, 1e+19, 1e+20, 1e+21], "seebeck_coefficient_microvolt_per_K": {"300 K": [-227, -81, -27, null], "600 K": [-320, -145, -58, null], "900 K": [-381, -199, -94, null]}, "seebeck_coefficient_with_scattering_by_density_of_states_microvolt_per_K": {"300 K": [-179, -44, 15, null], "600 K": [-260, -90, 15, null], "900 K": [-311, -128, 5, null]}, "seebeck_coefficient_by_axis_microvolt_per_K": {"best conducting": {"300 K": [-223, -80, -27, null], "600 K": [-317, -144, -59, null], "900 K": [-379, -198, -95, null]}, "second": {"300 K": [-230, -82, -28, null], "600 K": [-322, -147, -62, null], "900 K": [-384, -201, -99, null]}, "third": {"300 K": [-230, -82, -25, null], "600 K": [-321, -145, -54, null], "900 K": [-380, -197, -86, null]}}, "conductivity_over_relaxation_time_1e18_per_ohm_m_s": {"300 K": [0.2, 1.8, 11, null], "600 K": [0.19, 1.7, 11, null], "900 K": [0.17, 1.6, 11, null]}, "conductivity_over_relaxation_time_by_axis_1e18_per_ohm_m_s": {"best conducting": {"300 K": [0.24, 2.1, 13, null], "600 K": [0.22, 2.0, 13, null], "900 K": [0.19, 1.8, 12, null]}, "second": {"300 K": [0.2, 1.8, 12, null], "600 K": [0.18, 1.7, 12, null], "900 K": [0.17, 1.6, 11, null]}, "third": {"300 K": [0.17, 1.6, 9.7, null], "600 K": [0.16, 1.5, 9.3, null], "900 K": [0.14, 1.3, 8.7, null]}}, "undoped_seebeck_coefficient_microvolt_per_K": {"600 K": -567, "900 K": -376}, "undoped_seebeck_coefficient_with_scattering_by_density_of_states_microvolt_per_K": {"600 K": -843, "900 K": -561}, "undoped_seebeck_coefficient_by_axis_microvolt_per_K": {"best conducting": {"600 K": -469, "900 K": -316}, "second": {"600 K": -608, "900 K": -409}, "third": {"600 K": -664, "900 K": -424}}, "undoped_conductivity_over_relaxation_time_1e18_per_ohm_m_s": {"600 K": 0.00019, "900 K": 0.0094}, "undoped_conductivity_over_relaxation_time_by_axis_1e18_per_ohm_m_s": {"best conducting": {"600 K": 0.00023, "900 K": 0.011}, "second": {"600 K": 0.00018, "900 K": 0.0092}, "third": {"600 K": 0.00015, "900 K": 0.0077}}, "undoped_carriers_of_each_sign_per_cm3": {"600 K": 820000000000000.0, "900 K": 4.6e+16}, "fermi_level_above_the_conduction_band_bottom_eV": {"300 K": [0.0, 0.12, 0.44, null], "600 K": [-0.06, 0.1, 0.42, null], "900 K": [-0.15, 0.06, 0.39, null]}, "conductivity_mass_in_electron_masses": {"300 K": [0.14, 0.15, 0.25, null], "600 K": [0.15, 0.16, 0.25, null], "900 K": [0.17, 0.18, 0.27, null]}, "seebeck_mass_in_electron_masses": {"300 K": [0.12, 0.13, 0.19, null], "600 K": [0.13, 0.14, 0.21, null], "900 K": [0.14, 0.15, 0.24, null]}, "highest_power_factor_over_relaxation_time_1e10_W_per_m_K2_s": {"300 K": 1.3, "600 K": 5.0, "900 K": 12}, "doping_at_that_power_factor_per_cm3": {"300 K": 4e+18, "600 K": 1e+20, "900 K": 2e+20}, "seebeck_coefficient_at_that_power_factor_microvolt_per_K": {"300 K": -126, "600 K": -58, "900 K": -89}, "with_a_coefficient_of_at_least_100_microvolt_per_K": {"highest_power_factor_over_relaxation_time_1e10_W_per_m_K2_s": {"600 K": 3.7, "900 K": 8.1}, "doping_at_that_power_factor_per_cm3": {"600 K": 1e+19, "900 K": 7e+19}, "seebeck_coefficient_at_that_power_factor_microvolt_per_K": {"600 K": -136, "900 K": -101}}, "gap_of_these_bands_eV": 1.0}, "structure": {"cell": {"a": 8.259, "b": 8.261, "c": 7.165, "beta": 125.06}, "sites": [["Cu", "4a", 0, 0.0969, 0], ["In", "4a", 0.0433, 0.3608, 0.5004], ["Te", "4a", 0.379, 0.1437, 0.2488], ["S", "4a", 0.4136, 0.3882, 0.7514]], "relaxed_in": "r²SCAN+rVV10", "starting_structure": "a calculated one from the Open Quantum Materials Database"}, "ground_state": {"method": "r²SCAN+rVV10", "program": "dft", "energy_above_hull_meV_per_atom": 23, "magnetic_order": "none"}, "notes_on_the_results": {"notes": ["The bands are r²SCAN's, corrected by a fit to HSE06's own levels at 66 k-points. Near the edges the fit misses a point that is left out of it by about 8 meV, on average.", "The bands have a gap of 1.00 eV, against a gap of 0.43 eV in r²SCAN with spin–orbit coupling.", "Within 0.3 eV of their bottom, the conduction bands have minima at Γ (one valley). Near the valence band's top the fit misses one of HSE06's own levels by 27 meV.", "The undoped values hang on the gap, and the coefficient above all on the assumption that electrons and holes have the same relaxation time. At 600 and 900 K they hold only for a perfect crystal, since a real one's defects can outnumber so few carriers. At 600 K the coefficient can be tens of μV/K off, since the sums count no state over 18 kT from the Fermi level. At 300 K the gap is too wide for the sums to give them.", "A null Seebeck coefficient at one doping is where the Fermi level would lie over 0.5 eV beyond the gap, which wasn't calculated.", "The highest power factor is sought among the dopings of 10¹⁷ to 10²¹ per cm³ that give the coefficient the carriers' own sign, and leave the Fermi level within 0.5 eV of the gap. At 600 and 900 K it is still rising at one of those limits. At 600 and 900 K its coefficient is under 100 μV/K in size, so the carriers' own conduction of heat would leave a poor thermoelectric."]}, "run_times": {"this_property": ["r²SCAN single point, 2 runs (8 atoms): 14 s (60 k-points) and 25 s (200 k-points) on 4 vCPUs (AMD EPYC).", "r²SCAN single point with band energies (8 atoms, 128 k-points, bands at 172 k-points): 15 s on 16 vCPUs (Intel Xeon).", "r²SCAN single point with band energies (8 atoms, 128 k-points, bands at 5 k-points): 21 s on 4 vCPUs (AMD EPYC).", "r²SCAN+SOC single point with band energies, 9 runs (8 atoms, 100 k-points): from 18 s (bands at 8 k-points) to 56 s (bands at 88 k-points) on 16 vCPUs (AMD EPYC), summing to 5.5 min.", "Gaussian-process model of a hybrid's correction to the bands, 4 runs: 3 to 4 s each on 4 vCPUs (AMD EPYC), summing to 14 s.", "HSE06+SOC single point with band energies, 3 runs (8 atoms, 16 k-points, light settings): from 3.8 min (bands at 18 k-points) to 4.1 min (bands at 22 k-points) on 16 vCPUs (AMD EPYC), summing to 12 min.", "BoltzTraP2, band interpolation and Boltzmann transport (8 atoms, 10 bands, 432 irreducible k-points): 28 s on 4 vCPUs (AMD EPYC).", "BoltzTraP2, band interpolation and search for valleys (8 atoms, 10 bands, 432 irreducible k-points): 24 s on 4 vCPUs (AMD EPYC).", "Together these used 4.8 vCPU-hours."]}}